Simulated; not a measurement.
{"formula": "C26H39Cl2DyN2O4", "space_group": "C2", "property": "refractive index and optical absorption", "method": {"name": "r²SCAN+rVV10 by independent particles, moved to HSE06's gap, without excitons, local fields, phonons or spin–orbit coupling", "program": "our DFT code", "known_error": "In our tests on three crystals of molecules or rare-gas atoms the refractive index was 6 to 9% too high, partly because their relaxed cells are denser than the measured ones."}, "notes": ["Local fields, which are strong in a molecule or a molecular ion, would lower the index most along its bonds, and can halve the birefringence, though they hardly changed a carbonate's. The 4f electrons of Dy are held in the core, so every transition from or to them is missing, and the real crystal can absorb light below these onsets.", "The onsets rest on HSE06's gap, which is too narrow in such crystals, and leave out excitons, which lower a real edge and so take back much of that error, or reverse it. In our two tests, that gap lay 0.3 and 0.4 eV above the measured edge of absorption.", "The remaining notes are on the crystal's structure and ground state.", "Dy is calculated as trivalent, with its 4f electrons held in the core, so their moment and levels are left out. Its PAW file is pslibrary's, regenerated with an added f projector that was set by agreement with VASP.", "The gap in r²SCAN+rVV10 is usually too narrow, but the 4f levels that are left out, above all Pr's and Tb's, can really lie inside a wide gap, and make the real one narrower still."], "structure": {"cell": {"a": 10.974, "b": 14.4, "c": 8.363, "beta": 94.62}, "sites": [["N", "4c", 0.1002, -0.0028, 0.7703], ["H", "2a", 0, 0.6282, 0], ["H", "4c", 0.017, 0.1866, 0.3652], ["H", "4c", 0.033, 0.5199, 0.1816], ["H", "4c", 0.0685, 0.2818, 0.2557], ["H", "4c", 0.0586, 0.6516, 0.3797], ["H", "4c", 0.0688, 0.3758, 0.6198], ["H", "4c", 0.0957, 0.713, 0.7857], ["H", "4c", 0.0943, 0.325, 0.9888], ["H", "4c", 0.1036, 0.9491, 0.4285], ["H", "4c", 0.1134, 0.4358, 0.3002], ["H", "4c", 0.1189, 0.0894, 0.577], ["H", "4c", 0.1204, 0.5701, 0.5214], ["H", "4c", 0.1467, 0.2803, 0.5441], ["H", "4c", 0.163, 0.466, 0.11], ["H", "4c", 0.2017, 0.6721, 0.4868], ["H", "4c", 0.2122, 0.2397, 1.0203], ["H", "4c", 0.2375, 0.3882, 0.8153], ["H", "4c", 0.2231, 0.6201, 0.2019], ["H", "4c", 0.2094, 0.777, 0.2345], ["H", "4c", 0.2379, 0.4366, 0.518], ["Dy", "2a", 0, 0.0662, 0], ["C", "2a", 0, 0.7033, 0], ["C", "2a", 0, 0.899, 0], ["C", "4c", 0.0129, 0.2436, 0.7142], ["C", "4c", 0.0509, 0.8482, 0.8799], ["C", "4c", 0.0527, 0.7511, 0.878], ["C", "4c", 0.1006, 0.9073, 0.7597], ["C", "4c", 0.1093, 0.3084, 0.651], ["C", "4c", 0.1245, 0.4933, 0.217], ["C", "4c", 0.1432, 0.6187, 0.4279], ["C", "4c", 0.15, 0.2737, 0.9307], ["C", "4c", 0.1689, 0.0326, 0.6393], ["C", "4c", 0.1738, 0.9481, 0.5285], ["C", "4c", 0.2096, 0.3165, 0.7908], ["C", "4c", 0.2053, 0.5696, 0.2953], ["O", "4c", 0.0701, 0.2028, 0.8584], ["O", "4c", 0.1485, 0.87, 0.6322], ["Cl", "4c", 0.2061, 0.0769, 0.1782]], "relaxed_in": "r²SCAN+rVV10", "starting_structure": "a measured one from the Crystallography Open Database"}, "values": {"refractive_index_at_long_wavelengths": 1.68, "electronic_permittivity": 2.83, "refractive_index_at_589_nm": 1.71, "refractive_index_at_589_nm_by_polarisation": {"at 32° from a": 1.62, "at 27° from c": 1.74, "along b": 1.77}, "birefringence_at_long_wavelengths": 0.135, "birefringence_at_589_nm": 0.158, "abbe_number": 30, "onset_of_direct_absorption_at_1_per_μm_eV": 4.44, "onset_above_band_gap_eV": 0.42, "onset_of_direct_absorption_at_10_per_μm_eV": 4.5, "direct_absorption_at_589_nm_per_μm": 0, "efficiency_of_an_ideal_solar_cell_0.5_μm_thick_by_direct_absorption_percent": 0.0}, "ground_state": {"method": "r²SCAN+rVV10", "program": "our DFT code", "energy_above_hull_meV_per_atom": 180, "magnetic_order_without_4f_moments": "none"}, "notes_on_the_results": {"notes": ["Every transition is moved up by 1.01 eV, which makes the least direct gap 4.03 eV, as in HSE06. That is also its band gap, to within 0.02 eV.", "The transition across r²SCAN+rVV10's least direct gap, at Γ, is forbidden or nearly so: its Kane energy 2|p|²/m is under 0.01 eV. The first transition at that point whose mean Kane energy is 1 eV or more lies 0.79 eV higher.", "Direct absorption that is under 1 per μm, but can still matter in a thick piece, begins at the least direct gap of 4.03 eV.", "The polarisations' onsets lie close together: their spread, from where one reaches 1 per μm to where all do, is 0.06 eV.", "Up to 11 eV, the mean ε₂, smoothed by 0.1 eV, has 5 peaks, of which the lowest in energy and the most prominent are 2.5 at 4.7 eV, 1.5 at 5.8 eV, 1.5 at 6.7 eV and 1.1 at 7.8 eV.", "The remaining notes are on the crystal's structure and ground state.", "Its volume ends 6% smaller than in the measured structure from which it began. The calculation leaves out thermal and zero-point expansion."]}, "run_times": {"this_property": ["Our DFT code, HSE06 single point with band energies (74 atoms, 8 k-points, bands at 4 k-points): 3.4 min on 16 vCPUs (AMD EPYC).", "Our DFT code, r²SCAN+rVV10 single point with independent-particle optics (74 atoms, 24 k-points, 273 bands, k·p interpolation between the k-points): 43 s on 16 vCPUs (AMD EPYC).", "Our DFT code, r²SCAN+rVV10 single point with independent-particle optics (74 atoms, 24 k-points, 1 k-point for the optics, 106 empty bands): 29 s on 16 vCPUs (AMD EPYC).", "Together these used 73 vCPU-minutes."]}}